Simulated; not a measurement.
{"formula": "Cu(SCN)2", "space_group": "P-1", "property": "lattice thermal conductivity", "of": {"temperature_K": 300}, "method": {"name": "the phonons' Boltzmann equation with three-phonon, four-phonon and isotope scattering but none by spins, and wave-like tunnelling between branches, on forces from r²SCAN+rVV10", "program": "The DFT code, phono3py 4.13 and FourPhonon 1.3, with our own scripts for the force constants", "known_error": "In our tests near 300 K, some in PBEsol, crystals that were too anharmonic for this method or had imaginary modes came out at 0.3 to 4 times the measured value."}, "notes": ["The forces are those of the antiferromagnetic state that was calculated, at 0 K. Heat that the spins carry is left out, and so is their scattering of phonons. That scattering would lower the lattice's part, above all where the spins are disordered. In our test at 300 K, MnF₂, MnO and MnTe, and NiO and Fe₂O₃ with a U, came out at 0.7 to 1.4 times their measured conductivities, but Cr₂O₃ at 3.4 times.", "Wavevectors q are in the reciprocal axes of the conventional cell.", "The remaining notes are on the crystal's structure and ground state.", "Without a U, the gap in r²SCAN+rVV10 of a compound with moments on an open d shell can be several times too narrow.", "r²SCAN+rVV10 can choose the wrong magnetic order, or give one to a crystal that really has none."], "caution": "Some of these results are doubtful; see the notes after them.", "structure": {"cell": {"a": 3.829, "b": 5.47, "c": 6.006, "alpha": 79.43, "beta": 85.27, "gamma": 71.05}, "sites": [["Cu", "1a", 0, 0, 0], ["C", "2i", 0.2268, 0.513, 0.7868], ["N", "2i", 0.1621, 0.7196, 0.8379], ["S", "2i", 0.3232, 0.2249, 0.7145]], "relaxed_in": "r²SCAN+rVV10", "starting_structure": "a measured one from the Crystallography Open Database"}, "values": {"conductivity_W_per_m_K": null}, "ground_state": {"method": "r²SCAN+rVV10", "program": "dft", "energy_above_hull_meV_per_atom": 341, "magnetic_order": "antiferromagnetic"}, "notes_on_the_results": {"notes": ["The conductivity isn't settled, since the calculation gives its phonons a mean width of 10.2% of their frequencies, which is too wide for the method, whose limit is 8%. That width may be the method's error, since the crystal has stiff bonds, with phonons up to 2178 cm⁻¹, and where such bonds swing, as in a molecular ion, this method can overstate four-phonon scattering. Without four-phonon scattering, whose calculated rates are unsure once they are so high, the mean width would be 2.8%. The fitted force constants give no imaginary phonon.", "The mesh of phonons is too coarse for it. The solution itself came to 1.88 W/(m K), as a mean over directions. That and the figures below may be far off, and count as no values. In our tests, crystals that were too anharmonic mostly came out at 0.4 to 0.9 times their measured conductivities, but CuI at 4 times. The force constants were fitted to the forces in 100 randomly displaced supercells, with Born charges found by perturbation theory with PBEsol+U, on the crystal as relaxed in that, with a U of 7 eV on Cu.", "By direction, the solution came to 0.95 W/(m K) along a, 4.32 along b and 0.75 along c, and its principal values are 0.55, 0.74 and 4.34. The lowest lies 22° from the normal to a and b. Across weak bonds the value is the least sure: in three layered crystals, other random supercells moved it by 11 to 24%, and the ratio of the best direction to the worst by up to 37%.", "The heat capacity is 1.83 MJ/(m³ K). In displacements as large as classical thermal motion's, the cubic forces are 16% of the harmonic ones. The strongest bonds set that figure, which says little of a loosely held atom. Over all the modes, most of which carry little heat, the phonons' widths are on average 10.2% of their frequencies, and would be 2.8% without four-phonon scattering. Four-phonon collisions make 42% of the scattering of those that carry the heat.", "Half of the heat is carried by phonons below 45 cm⁻¹, and nine tenths below 136, in a spectrum that reaches 2178 and whose widest gap runs from 848 to 2148. Half is carried by free paths of over 15 nm, in modes that hold 0.76% of the heat capacity. Half is carried by phonons that are faster than 3.2 km/s, and half by those that live longer than 4.7 ps. These medians follow whichever modes still carry the heat, so more scattering can raise them. Those figures are of the mean over directions. In the worst one, half of the heat is carried by modes that hold 0.31% of the heat capacity, and the carriers' velocities have a median component that way of 1.2 km/s, and their lifetimes a median of 7.6 ps. In the best, those are 0.47%, 4.3 km/s and 3.9 ps.", "By frequency, in steps of 25 cm⁻¹ from zero, the shares of the heat are 14, 46, 13, 7, 8, 4, 1, 2 and 3%, with 3% above 225. By branch, counted from the lowest at each wavevector, the first 6 carry 15, 23, 38, 5, 10 and 1%, and the other 15 together 9%.", "These are the 8 modes with the largest shares of the heat on this mesh of 1,485 wavevectors, each with its number of equivalent wavevectors, its frequency, speed and lifetime, and their joint share: branch 3 at q = (1/15, 1/11, 1/9), ×2, 42 cm⁻¹, 6.8 km/s, 15 ps, 3.4%; branch 3 at q = (1/15, 1/11, 0), ×2, 40 cm⁻¹, 7.0 km/s, 13 ps, 3.4%; branch 3 at q = (0, 1/11, 0), ×2, 42 cm⁻¹, 7.3 km/s, 12 ps, 3.1%; branch 3 at q = (0, 1/11, 1/9), ×2, 44 cm⁻¹, 7.0 km/s, 12 ps, 2.9%; branch 3 at q = (0, 1/11, −1/9), ×2, 42 cm⁻¹, 7.1 km/s, 12 ps, 2.5%; branch 3 at q = (1/15, 1/11, −1/9), ×2, 41 cm⁻¹, 6.2 km/s, 12 ps, 1.9%; branch 1 at q = (0, 0, 1/9), ×2, 9 cm⁻¹, 2.2 km/s, 60 ps, 1.6%; branch 3 at q = (1/15, 1/11, 2/9), ×2, 45 cm⁻¹, 6.2 km/s, 11 ps, 1.6%. The modes nearest Γ also stand for the longer waves that the mesh misses, so their shares, and those of the lowest frequencies, depend on the mesh. The four-phonon rates are sampled at random, so the lifetime and share of a mode that is scattered mostly that way can be far off.", "It would be 111% higher without four-phonon scattering, the same with one isotope of each element, and 1% lower by relaxation times, which treat every collision as resisting the flow. The rise without four-phonon scattering is more than those collisions' share suggests, partly since it rests on modes with little other scattering, which are sampled coarsely. Tunnelling between modes gives 13% of it, or 0.25 W/(m K), which is left out of the shares of the heat above. Our own correction for the longest sound waves, which phono3py's mesh samples poorly, gives 11% of the conductivity. In grains of 100 nm, whose walls scatter every phonon, it is 1.52 W/(m K), or 81% as much. Of the heat in those grains, tunnelling aside, half is carried below 49 cm⁻¹ and nine tenths below 171, and the lowest three branches carry 69%. With the bulk crystal's tunnelling, the conductivity within such a grain is 0.79 W/(m K) along a, 3.46 along b and 0.61 along c. Tunnelling isn't calculated again for the mean values without four-phonon scattering, with one isotope of each element and in grains, but is held at 0.25 W/(m K).", "By the fitted force constants, the lowest optical mode at Γ is 67 cm⁻¹, with 50% of its kinetic energy on Cu and 48% on S; and the lowest mode of the waves that double the cell, at q = (0, 0, 1/2), is 26 cm⁻¹, moving the atoms mostly along b, with 36% of its kinetic energy on Cu, 35% on S, 16% on N and 13% on C. Under 40 cm⁻¹ the fit can be off by tens of cm⁻¹, and can hide a weak instability.", "At 300 K its phonons are strongly damped. Heat then also shifts their frequencies, which is left out, and can change the value by a third or more. The widths and the four-phonon share may be too high, and the conductivity too low, since the crystal has stiff bonds, with phonons up to 2178 cm⁻¹, and where such bonds swing, as in a molecular ion, this method can overstate four-phonon scattering.", "A separate calculation of its harmonic spectrum, by frozen waves, found no imaginary mode at its own wavevectors."]}, "run_times": {"this_property": ["Drawing of randomly displaced supercells: 2 s on 4 vCPUs (AMD EPYC).", "r²SCAN+rVV10 single point, 104 runs (spin-polarised): from 15 s (42 atoms, 9 k-points) to 55 s (70 atoms, 12 k-points) on 16 vCPUs (AMD EPYC), summing to 46 min.", "PBEsol+U single point, 4 runs (14 atoms, spin-polarised): from 13 s (24 k-points, light settings) to 20 s (36 k-points) on 4 vCPUs (AMD EPYC), summing to 61 s.", "PBEsol+U single point (14 atoms, 192 k-points, spin-polarised): 22 s on 16 vCPUs (AMD EPYC).", "PBEsol+U search for the lowest filling of the orbitals, 2 runs (14 atoms, 12 k-points, spin-polarised, light settings): 7 to 10 s each on 4 vCPUs (AMD EPYC).", "PBEsol+U relaxation, 3 runs (14 atoms, spin-polarised): from 16 s (168 k-points, 2 steps) to 41 s (96 k-points, 14 steps) on 16 vCPUs (AMD EPYC), summing to 80 s.", "PBEsol+U single point with band energies, 3 runs (14 atoms, 168 k-points, spin-polarised): from 13 s (bands at 29 k-points) to 24 s (bands at 246 k-points) on 16 vCPUs (AMD EPYC), summing to 52 s.", "PBEsol+U DFPT permittivity and Born charges with their ground state (14 atoms, 168 k-points, 384-point k-mesh for the field's response in a reduced basis, 960-point k-mesh for the sum of the electric susceptibility, spin-polarised): 7.0 min on 16 vCPUs (AMD EPYC).", "phono3py and FourPhonon, phonon Boltzmann transport with three-phonon scattering and randomly sampled four-phonon processes, after a fit of force constants to given forces (7 atoms, 1,485 three-phonon q-points): 7.7 min on 16 vCPUs (AMD EPYC).", "Together these used 17 vCPU-hours."]}}